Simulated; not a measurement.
{"material": "amorphous Ge₂₅Sb₂₃S₅₂", "family": "chalcogenide glasses", "design": {"Ge": 25, "As": 0, "Sb": 23, "Si": 0, "Ga": 0, "chalcogens": {"S": 100}}, "nominal_atomic_percent": {"Ge": 25, "Sb": 23, "S": 52.0}, "method": "A learned potential (a NEP fitted to r²SCAN-D3) cooled 16 melts of about 400 atoms from 1400 K at 0.5 K/ps in LAMMPS. The melts were cooled under 0.1 GPa, which was then released. The densities and neighbours are the potential's, at 300 K, over the 16 that stayed amorphous. The mean coordination counts an atom's neighbours, which lie within 1.18 times the sum of the covalent radii. The neighbours are counted in the same way. The rest are means over small cells, which the potential quenched faster. r²SCAN-D3 in the DFT code relaxed the atoms without spin, in a cell whose volume the potential had set, and HSE06 was run on the result. A gap lies between a cell's highest filled and lowest empty levels at Γ. The gap without tail states leaves about four orbitals per hundred atoms out of each band. The formation energy is from the elements' crystals, with no correction. The quench is many orders of magnitude faster than any real melt's, and the glass has no hydrogen or pores, so a deposited film may be denser or lighter. This composition may crystallise or unmix when it is really melted. In tests r²SCAN-D3 lowered the potential's resting cells by 20 to 75 meV/atom, so the potential's structures are approximate.", "check_against_measurements": {"summary": "This method's density was compared with 44 bulk chalcogenide glasses. It was 5% low on average and 12% low at worst, and a change between any two was off by 4.4% (root mean square). Between like glasses of one series it did no better than keeping the volume of an atom constant. The error follows the composition, for a reason that is unchecked. Ge–As–Se glasses with at most 25% Ge and at least 60% Se were 6 to 10% too light and GeS₂ 12%, while selenides with 33 to 40% Ge were within 2%, glasses with Ga within about 3%, and tellurides 0 to 5% too light. The number density is the same quantity over the known mean mass, so it has the same errors. No deposited film was compared, and nor was any gap, formation energy or coordination number.", "properties": {"density": {"bar": "met", "least_change_taken_as_resolved": "13%"}, "number density": {"bar": "met", "least_change_taken_as_resolved": "13%"}}}, "density_g_per_cm3": {"mean": 3.812, "standard_error": 0.007}, "atoms_per_nm3": {"mean": 36.534, "standard_error": 0.065}, "mean_coordination": {"mean": 2.761, "standard_error": 0.004}, "formation_energy_ev_per_atom": {"mean": -0.183, "standard_error": 0.003}, "r2scan_gap_ev": {"mean": 0.903, "standard_error": 0.083}, "r2scan_gap_without_tail_states_ev": {"mean": 1.727, "standard_error": 0.034}, "hse06_gap_ev": {"mean": 1.24, "standard_error": 0.089}, "hse06_gap_without_tail_states_ev": {"mean": 2.145, "standard_error": 0.033}, "each_glass_density_g_per_cm3": [3.767, 3.782, 3.844, 3.826, 3.814, 3.802, 3.844, 3.804, 3.836, 3.77, 3.782, 3.797, 3.804, 3.833, 3.841, 3.843], "neighbours": {"Ge": {"Ge": {"number": 0.429, "distance_angstrom": 2.531}, "Sb": {"number": 0.417, "distance_angstrom": 2.738}, "S": {"number": 2.922, "distance_angstrom": 2.285}}, "Sb": {"Ge": {"number": 0.454, "distance_angstrom": 2.738}, "Sb": {"number": 1.019, "distance_angstrom": 2.957}, "S": {"number": 1.629, "distance_angstrom": 2.519}}, "S": {"Ge": {"number": 1.405, "distance_angstrom": 2.285}, "Sb": {"number": 0.721, "distance_angstrom": 2.519}}}, "small_cells": {"asked": 6, "relaxed": 6, "with_hse06": 6, "whose_relaxation_ended_early": 0, "with_crystalline_order": 0}, "run_times": ["a learned potential's quench at 0.5 K/ps in LAMMPS, 4 melts to a run, 4 runs (400 atoms): 5,511 to 5,927 s each on 4 vCPUs (Intel Xeon).", "a learned potential's quench of 6 small cells in LAMMPS (79 atoms): 207 s on 4 vCPUs (Intel Xeon).", "r²SCAN-D3 relaxation, 6 runs (77 to 79 atoms): 144 to 258 s each on 16 vCPUs (AMD EPYC, Intel Xeon).", "r²SCAN-D3 single point, 6 runs (77 to 79 atoms): 7 to 22 s each on 16 vCPUs (AMD EPYC, Intel Xeon).", "HSE06 single point, 6 runs (77 to 79 atoms): 18 to 58 s each on 16 vCPUs (AMD EPYC, Intel Xeon)."]}